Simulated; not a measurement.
{"formula": "SrMnHf2N4", "space_group": "Cmcm", "property": "relaxed structure and formation energy", "method": {"name": "r²SCAN", "program": "dft", "known_error": "On magnetic metals in our tests, it missed measured formation enthalpies by 0.08 eV per atom and volumes by 2% on average. Its competing phases and elements may have used any of our builds. Put on one zero, their energies agreed within 0.13 meV per atom in nine of ten, but about one magnetic run in fifty ended in another state."}, "notes": ["A learned potential took the relaxation's first steps, and DFT finished it. No distortion of lower symmetry was looked for, except any that an order of spins or orbitals brings, so the crystal may be unstable against one.", "The values with spin–orbit coupling rest on a further run, with no atom moved and the spins started along c. All the others leave it out.", "The hull is built from a list of measured and predicted phases of these elements, in the same method. Most of those were relaxed by a learned potential and then loosely by DFT, which in a few left the potential's cell as it was.", "In our tests the cohesive energies of 22 transition metals missed by 0.4 eV per atom on average, and a compound carries its elements' errors in proportion.", "A label such as N1 counts that element's sites, in the structure's order.", "Our list of phases has no other structure of this formula, so none was compared.", "r²SCAN can give a metal moments that are too large, or that the real one lacks, and can choose the wrong order."], "caution": "Some of these results are doubtful; see the notes after them.", "structure": {"cell": {"a": 3.28, "b": 11.161, "c": 11.417}, "sites": [["Sr", "4c", 0, 0.1007, 0.25], ["Mn", "4c", 0, 0.832, 0.25], ["Hf", "8f", 0, 0.3663, 0.0481], ["N", "4a", 0, 0, 0], ["N", "4c", 0, 0.4262, 0.25], ["N", "8f", 0, 0.259, 0.603]], "relaxed_in": "r²SCAN", "before_relaxation": {"source": "a calculated one from the Alexandria database", "space_group": "Cmcm", "cell": {"a": 3.25, "b": 11.157, "c": 11.253}, "sites": [["Sr", "4c", 0, 0.0996, 0.25], ["Mn", "4c", 0, 0.8323, 0.25], ["Hf", "8f", 0, 0.3659, 0.0454], ["N", "4a", 0, 0, 0], ["N", "4c", 0, 0.4115, 0.25], ["N", "8f", 0, 0.2593, 0.6094]]}}, "values": {"formation_energy_eV_per_atom": -1.471, "energy_above_hull_meV_per_atom": 24, "cohesive_energy_eV_per_atom": 6.08, "band_gap_eV": 0.0, "states_at_fermi_level_per_eV_per_atom": 0.09, "unenhanced_sommerfeld_coefficient_mJ_per_K2_per_mol_of_atoms": 0.2, "density_g_per_cm3": 8.83, "volume_Å3_per_atom": 13.06, "magnetic_order": "antiferromagnetic", "kind_of_order_is_decided_in_this_method": true, "net_moment_μB_per_formula_unit": 0.0, "formation_energy_with_spin_orbit_eV_per_atom": -1.469, "band_gap_with_spin_orbit_eV": 0.0, "states_at_fermi_level_with_spin_orbit_per_eV_per_atom": 0.09, "dimensions_of_bonding": 3, "is_polar": false, "nearest_neighbours_Å": {"Mn–N": 1.95, "Hf–N": 2.1, "Sr–N": 2.55}, "neighbours": {"Sr": "8 N (2 at 2.55, 4 at 2.82 and 2 at 3.07 Å) and 3 Mn (1 at 3.00 and 2 at 3.06 Å) [1 more N at 3.63 Å]", "Mn": "4 N (2 at 1.95 and 2 at 1.96 Å) and 4 Hf at 2.85 Å [MnN₄ tetrahedron, angles 106 to 118°]", "Hf": "6 N at 2.10 to 2.40 Å, 2 Mn at 2.85 Å and 5 Hf (1 at 3.18, 2 at 3.26 and 2 at 3.28 Å) [HfN₆ octahedron, uneven bonds, angles 83 to 100°]", "N1": "4 Hf at 2.28 Å and 2 Sr at 3.07 Å", "N2": "2 Mn at 1.95 Å (115° apart), 2 Hf at 2.40 Å and 2 Sr at 2.55 Å", "N3": "1 Mn at 1.96 Å, 3 Hf (1 at 2.10 and 2 at 2.24 Å) and 2 Sr at 2.82 Å"}, "shortest_distances_of_other_pairs_Å": {"Sr–Sr": 3.28, "Mn–Mn": 3.28, "Sr–Hf": 3.76}, "lowest_mixture_of_other_formulas": [{"formula": "SrHf4N6", "space_group": "Cmcm", "share_of_atoms": 0.458, "formation_energy_eV_per_atom": -1.823, "structure_is_from": "Alexandria"}, {"formula": "SrHfN2", "space_group": "P4/nmm", "share_of_atoms": 0.333, "formation_energy_eV_per_atom": -1.616, "structure_is_from": "the Materials Project"}, {"formula": "Mn3N2", "space_group": "I4/mmm", "share_of_atoms": 0.208, "formation_energy_eV_per_atom": -0.585, "structure_is_from": "the Materials Project"}], "energy_above_that_mixture_meV_per_atom": 24}, "notes_on_the_results": {"notes": ["The states at the Fermi level are averaged over about 0.1 eV. Its bands overlap so little that this average may be what gives it most of them, so they and the Sommerfeld coefficient are only rough.", "Through its 8 N, Sr shares faces with 2 Sr, edges with 3 Mn and 10 Hf, and corners with 2 Sr, 2 Mn and 4 Hf. Through its 4 N, Mn shares edges with 3 Sr and 4 Hf, and corners with 2 Sr, 2 Mn (Mn–N–Mn 115°) and 2 Hf. Through its 6 N, Hf shares edges with 5 Sr, 2 Mn and 5 Hf, and corners with 2 Sr, 1 Mn and 3 Hf (Hf–N–Hf 148 to 180°).", "The formation energy is relative to fcc Sr (ferromagnetic in r²SCAN, unlike the real metal; the moments lower that metal by about 8 meV per Sr atom), antiferromagnetic δ-Mn (lower in r²SCAN than its usual form), hcp Hf and N₂ molecules.", "It has no gap, as the valence and conduction bands overlap, by at least 0.18 eV.", "With spin–orbit coupling it has no gap, as the valence and conduction bands overlap by at least 0.17 eV. Without it there is none, as they overlap by at least 0.18 eV. The two overlaps come from different k-points, so a change in them needn't all be the coupling's.", "Its bands, in r²SCAN, touch or overlap only slightly, and that functional can close a real gap."]}, "run_times": {"relaxation_and_ground_state": ["The learned potential PET-OMat, first guess at the structure, which DFT may not use (16 atoms): 11 s on 4 vCPUs (AMD EPYC).", "r²SCAN single point (16 atoms, 48 k-points, spin-polarised): 14 s on 4 vCPUs (AMD EPYC).", "r²SCAN single point, 19 runs (spin-polarised): from 9 s (16 atoms, 240 k-points, light settings) to 1.8 min (64 atoms, 72 k-points, light settings) on 16 vCPUs, summing to 14 min.", "r²SCAN relaxation, 5 runs (spin-polarised): from 26 s (16 atoms, 192 k-points, 8 steps) to 3.7 min (32 atoms, 120 k-points, 7 steps) on 16 vCPUs, summing to 9.8 min.", "r²SCAN single point with band energies, 2 runs (32 atoms, 252 k-points, spin-polarised): 2.5 min (bands at 37 k-points) and 5.2 min (bands at 319 k-points) on 16 vCPUs (AMD EPYC).", "r²SCAN single point with density of states (32 atoms, 60 k-points, 480-point k-mesh for the density of states, spin-polarised): 1.7 min on 16 vCPUs (AMD EPYC).", "r²SCAN+SOC single point with density of states (32 atoms, 60 k-points, 480-point k-mesh for the density of states): 10 min on 16 vCPUs (Intel Xeon).", "r²SCAN+SOC single point with band energies (32 atoms, 60 k-points, bands at 14 k-points): 2.4 min on 16 vCPUs (AMD EPYC).", "Together these used 12 vCPU-hours."]}}